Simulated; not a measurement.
{"fragment": "cyclo[CH2CH2CHCHCH]", "formula": "C5H7", "face": "Cu(111)", "about": "Part of a network of reactions for the thermal atomic layer deposition of Cu on itself. The slab was cut from the crystal at rev-vdW-DF2's lattice (a = 3.608 Å), and is 6.2 Å thick, with its lowest 50% of atoms held. In rev-vdW-DF2's tests of this slab with Cl, CO and an adatom, a finer k-mesh than the energies' moved an energy of adsorption by up to 0.02 eV (1.4%), a wider cell (where the site was the same) by 0.03 eV (2.2%), and more held layers by 0.04 eV (3.0%), where the percentages are of those energies' mean size.", "method": "Plane-wave PAW DFT. rev-vdW-DF2 made the structures and vibrations, from starts that learned potentials proposed, and r²SCAN+rVV10, optB88-vdW and RPBE are single points on those structures. optB88-vdW is close kin to rev-vdW-DF2, so their agreement shows little, and RPBE has no dispersion, so it binds large fragments too weakly. A star marks what is adsorbed. Each fragment is alone in its cell on a clean face, where a film that grows is crowded and rough. Energies are electronic, with no zero-point energy unless they say so. The slab is Cu64, with its lowest 32 atoms held, in a cell of 0.90 nm² by 22.5 Å, with a dipole correction. Its k-mesh is 2×2 shifted for structures and 4×4 shifted for energies, which are extrapolated from a Gaussian smearing of 0.2 eV. Each energy had a search for lower electronic states. rev-vdW-DF2's also tested for a magnet, and the other methods have spin only where it found one. Free molecules and solids were relaxed in rev-vdW-DF2 too, in cells and meshes of their own, and each method has one cutoff for them and the slab. Atoms count as bonded within 1.22 times the sum of their covalent radii plus 0.1 Å, and hollows of different stacking aren't told apart. Wavenumbers are with the slab held still, so by the reduced mass the stretch of a bond to one of its atoms is too low, by up to about half where that atom is much the lighter.", "search": "The learned potential PET-MAD relaxed 112 starts, which were made by docking it at random sites. It then tried 96 changes to the lowest. Another learned potential relaxed 144 more starts. DFT relaxed 4 of the proposed structures.", "known_errors": ["Against 9 binding energies of H, O and small molecules on Ru, Rh and Ir, derived from measurements, the mean absolute error was 0.33 eV (29% of the mean size) in rev-vdW-DF2, 0.49 (43%) in r²SCAN+rVV10, 0.33 (29%) in optB88-vdW and 0.29 (25%) in RPBE. In rev-vdW-DF2, all of them were too strong. RPBE's error is mostly that of NH₃ and two alkanes, which it binds too weakly or not at all. In rev-vdW-DF2, 7 differences between them of over 0.2 eV (0.61 on average) were 25% off, and 100% had the right sign. So rev-vdW-DF2 missed our pass mark (0.2 eV and 25%, with differences under 50% off and 85% right in sign). Trends between faces are barely tested. No measured case had a halogen, a precursor or a large ligand, or was on Mo or a compound.", "A random 75 early fragments were searched again, about three times as hard and from another seed. In rev-vdW-DF2 that found a state over 0.1 eV lower (3% of a mean formation energy) in 6 of them, by at most 0.8 eV. The larger ones among them had had about 50 to 65 starts on PET-MAD, where later ones have 112."], "formation_energy_eV": {"reaction": "5 CH4(g) → cyclo[CH2CH2CHCHCH]* + 6.5 H2(g)", "rev-vdW-DF2": 5.08, "r²SCAN+rVV10": 5.44, "optB88-vdW": 5.06, "RPBE": 6.83, "range": "1.77 eV, 32% of their mean size (0.38 eV without RPBE)", "signs": "agree"}, "in_rev-vdW-DF2": {"bonded": "C to 1 Cu (×2)", "bonds_to_the_slab_Å": {"C3–Cu(s)": [2.09], "C11–Cu(s)": [2.22]}, "own_bonds_Å": {"C1–C3": 1.45, "C3–C5": 1.53, "C5–C8": 1.55, "C1–C11": 1.4, "C8–C11": 1.52}, "bader_charge_e": -0.19, "bader_charges_e": {"C1": -0.11, "C3": -0.14, "C5": 0.04, "C8": 0.02, "C11": -0.13}, "work_function_eV": {"clean": 5.02, "with_it": 4.16}, "d_band_centre_of_the_bonded_atoms_when_clean_eV": -2.44, "largest_move_of_a_slab_atom_Å": 0.17, "wavenumbers_cm-1": "57 65 72 149 184 205 276 481 634 687 743 793 799 883 891 912 968 981 1031 1047 1105 1168 1214 1241 1254 1330 1380 1409 1427 2713 2891 2962 2983 2985 3045 3099", "poses_and_their_eV_above_it_on_the_structures_mesh": [["C to 1 Cu (×2)", 0.0], ["C to 1 Cu (×2)", 0.02]], "structure_Å": "C1 0.00 0.00 2.17; H2 0.86 0.68 2.13; C3 0.13 -1.44 2.23; H4 1.10 -1.84 2.53; C5 -1.11 -1.92 2.98; H6 -1.49 -2.90 2.67; H7 -0.85 -2.00 4.06; C8 -2.15 -0.78 2.79; H9 -2.74 -0.58 3.70; H10 -2.90 -1.07 2.02; C11 -1.32 0.42 2.38; H12 -1.58 1.44 2.65; Cu(s) 0.08 -1.70 0.16; Cu(s) -1.24 0.60 0.16"}, "run_times": ["a search for a fragment's poses with the learned potential PET-MAD (76 atoms): 532 s on 16 vCPUs (AMD EPYC).", "relaxations with a learned potential, and not DFT (76 atoms): 31 s on one shared H100.", "rev-vdW-DF2 relaxation of a slab, 5 runs (64 to 76 atoms): 33 to 307 s each on 16 vCPUs (AMD EPYC, Intel Xeon).", "rev-vdW-DF2 single point on a slab, with a search for lower electronic states, 3 runs (64 to 76 atoms): 61 to 506 s each on 16 vCPUs (AMD EPYC, Intel Xeon).", "r²SCAN+rVV10 single point on a slab, with a search for lower electronic states, 2 runs (64 to 76 atoms): 156 to 266 s each on 16 vCPUs (AMD EPYC).", "optB88-vdW single point on a slab, with a search for lower electronic states, 2 runs (64 to 76 atoms): 51 to 278 s each on 16 vCPUs (AMD EPYC, Intel Xeon).", "RPBE single point on a slab, with a search for lower electronic states, 2 runs (64 to 76 atoms): 42 to 84 s each on 16 vCPUs (AMD EPYC, Intel Xeon).", "rev-vdW-DF2 force constants of an adsorbate by finite differences in the DFT code, 2 runs (76 atoms): 881 to 972 s each on 16 vCPUs (Intel Xeon)."]}